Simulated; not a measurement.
{"formula": "CuInTe2", "space_group": "I-42d", "property": "surface energy and band edges", "of": {"face": "(0 0 1)", "termination": "half a plane of Te, with CuIn at 1.55 Å beneath it as cut"}, "method": {"name": "r²SCAN+rVV10 on a slab, with HSE06 for the band edges that are marked so", "program": "dft", "known_error": "In our tests on ten faces, ionisation energies were on average 0.4 eV off in HSE06 and 0.8 in r²SCAN, and up to 1.1 and 1.7 too low (MgO), and seven faces' affinities 0.3 and 0.4 eV off on average, and up to 0.9 and 1.2; the surface energy is untested."}, "notes": ["The cut leaves half of one plane on each side, and a face that ends in a whole plane can have very different values.", "The cut breaks 5.2 Cu–Te (2.57 Å) and 5.2 In–Te (2.81 Å) bonds per nm², for the two new faces together.", "The slab is bare and stoichiometric. A learned potential (PET-OMat) chose its cut and starting positions, from which r²SCAN+rVV10 relaxed it, with its middle held. A reconstruction may have been missed.", "The remaining notes are on the crystal's structure and ground state.", "The ground state's two gaps alone don't show whether spin–orbit coupling has inverted the bands.", "r²SCAN+rVV10 puts Cu's and Ag's filled d levels too high, so such a compound's gap is typically 0.6 to 1.1 eV too narrow, and can close.", "With spin–orbit coupling a gap in r²SCAN+rVV10 is usually too narrow, unless the bands are inverted, so it needn't be nearer the real one than the gap without."], "caution": "Some of these results are doubtful; see the notes after them.", "values": {"surface_energy_J_per_m2": 0.63, "ionisation_energy_eV": 4.44, "electron_affinity_eV": 3.98, "ionisation_energy_hse06_eV": 4.68, "electron_affinity_hse06_eV": 3.66, "gap_at_face_eV": 0.46, "tensile_surface_stress_averaged_over_directions_N_per_m": 0.7, "outer_atoms_move_out_from_slab_middle_A": {"Te": -0.09}}, "structure": {"cell": {"a": 6.199, "c": 12.415}, "sites": [["Cu", "4a", 0, 0, 0], ["In", "4b", 0, 0, 0.5], ["Te", "8d", 0.2156, 0.25, 0.125]], "relaxed_in": "r²SCAN+rVV10", "starting_structure": "a measured one from the Crystallography Open Database", "slab": {"atoms": 64, "thickness_A": 24.8, "surface_cell": {"a": 6.2, "b": 12.4, "gamma": 90.0}}}, "ground_state": {"method": "r²SCAN+rVV10", "program": "dft", "energy_above_hull_meV_per_atom": 0, "magnetic_order": "none"}, "notes_on_the_results": {"notes": ["Relaxing forms new Cu–In bonds of 2.85 Å.", "It moves In atoms by up to 1.9 Å, so the values are of a face that has rearranged, and may no longer end as it was cut.", "The values leave out spin–orbit coupling, which takes the crystal's gap from 0.46 to 0.28 eV, and can move both band edges. If it inverts the bands, the real face may have states that cross the gap.", "Another cut of this face, which the learned potential puts about as low or lower, wasn't calculated to the end or failed a check."]}, "run_times": {"this_property": ["The learned potential PET-OMat, first guess at the structure, which DFT may not use (8 atoms): 10 s on 4 vCPUs (AMD EPYC).", "The learned potential PET-OMat, screening and relaxations of candidate slabs, 3 runs (at most 128 atoms): from 64 s (1 face) to 3.2 min (13 faces) on 16 vCPUs, summing to 5.9 min.", "r²SCAN+rVV10 relaxation in a fixed cell, 6 runs (cell with vacuum): from 2.3 min (24 atoms, 12 k-points, 5 steps) to 16 min (64 atoms, 8 k-points, 5 steps) on 16 vCPUs, summing to 40 min.", "r²SCAN+rVV10 single point, 17 runs: from 27 s (8 atoms, 891 k-points) to 9.9 min (32 atoms, 81 k-points, cell with vacuum) on 16 vCPUs, summing to 52 min.", "r²SCAN+rVV10 single point, 3 runs (8 atoms): from 20 s (128 k-points) to 36 s (140 k-points) on 4 vCPUs (AMD EPYC), summing to 81 s.", "r²SCAN+rVV10 single point (64 atoms, 40 k-points, cell with vacuum): 18 min on 32 vCPUs (AMD EPYC).", "r²SCAN+rVV10 single point with band energies, 3 runs (cell with vacuum): from 4.7 min (40 atoms, 16 k-points, bands at 20 k-points) to 17 min (64 atoms, 15 k-points, bands at 17 k-points) on 16 vCPUs (AMD EPYC), summing to 27 min.", "r²SCAN+rVV10 single point with band energies (8 atoms, 75 k-points, bands at 1 k-point): 17 s on 4 vCPUs (AMD EPYC).", "HSE06 single point with band energies (8 atoms, 75 k-points, bands at 1 k-point): 1.8 min on 16 vCPUs (Intel Xeon).", "HSE06 single point, 2 runs (24 atoms, 9 k-points, cell with vacuum): 7.6 to 11 min each on 16 vCPUs (AMD EPYC).", "HSE06 single point (48 atoms, 6 k-points, cell with vacuum): 60 min on 32 vCPUs (Intel Xeon).", "Together these used 81 vCPU-hours.", "These runs were for 5 cuts of its faces together."]}}